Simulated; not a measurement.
{"formula": "Mg5CuAg6", "space_group": "Immm", "property": "electric field gradients and quadrupole couplings", "method": {"name": "r²SCAN", "program": "dft", "known_error": "In our tests on 74 crystals, 83 quadrupole couplings of various elements lay typically 10% from the measured ones, and within 25% four times in five, though small ones can be far off."}, "caution": "Some of these results are doubtful; see the notes after them.", "structure": {"cell": {"a": 4.615, "b": 6.506, "c": 13.863}, "sites": [["Mg", "2a", 0, 0, 0], ["Mg", "4i", 0, 0, 0.3273], ["Mg", "4j", 0.5, 0, 0.166], ["Cu", "2d", 0.5, 0, 0.5], ["Ag", "4h", 0, 0.2323, 0.5], ["Ag", "8l", 0, 0.2602, 0.1587]], "relaxed_in": "r²SCAN", "starting_structure": "a calculated one from the Alexandria database"}, "values": {"sites": null}, "ground_state": {"method": "r²SCAN", "program": "dft", "energy_above_hull_meV_per_atom": 32, "magnetic_order": "none"}, "notes_on_the_results": {"notes": ["The gradients are for atoms at rest. Vzz is the tensor's principal value of largest size, in 10²¹ V/m², and η its asymmetry. C_Q is the size of eQVzz/h, for ⁶³Cu, which has spin 3/2 and Q = −220 mb (Stone, IAEA, INDC(NDS)-0833, 2021). A site's number counts its element's sites in the structure's order. None is given as a value, since a gradient at Cu didn't settle.", "The gradient at Cu didn't settle, since its Vzz of about −0.17 changes by 0.06 on a coarser mesh of k-points.", "Vzz at other sites: Mg1 +0.32, Mg2 −0.17 (with η = 0.87, so of unsure sign), Mg3 −0.05 (with η = 0.96, so of unsure sign), Ag1 −2.99, Ag2 −2.51. Vzz at Mg3 is unsure, since it changes much with the k-points.", "At another element's site that isn't called unsure, a coarser mesh of k-points may change the gradient by up to a quarter, or by 0.04 × 10²¹ V/m² where it is small."]}, "run_times": {"this_property": ["r²SCAN single point with electric field gradients, 2 runs (12 atoms): 15 s (480 k-points) and 18 s (960 k-points) on 16 vCPUs (AMD EPYC)."]}}